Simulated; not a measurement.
{"formula": "Be2Sn2As3P", "space_group": "C2", "property": "self-trapping of a carrier as a small polaron", "of": {"carrier": "hole"}, "method": {"name": "r²SCAN supercell at one k-point, searched from several distortions in PBEsol, with the carrier's self-interaction avoided by taking its energy from an orbital of the distorted, neutral cell and its forces from a run with a twentieth of it", "program": "VASP 6.6.1, with our DFT code for the permittivities", "known_error": "In 34 cases in oxides and halides, of which only three were free holes, it agreed with measurement on whether a carrier traps itself."}, "notes": ["A starting distortion around a single atom was calculated for As, Sn and P, and for no other element.", "Only a few of the crystal's bonds and sites were distorted, so a trap elsewhere isn't ruled out.", "The values leave out spin–orbit coupling."], "values": {"trapping_energy_eV": 0.0}, "structure": {"cell": {"a": 12.473, "b": 5.562, "c": 5.561, "beta": 116.28}, "sites": [["Be", "4c", 0.1214, 0, 0.3804], ["Sn", "4c", 0.1241, 0.4876, 0.87], ["As", "2a", 0, 0.7955, 0], ["As", "4c", 0.2499, 0.7439, 0.6952], ["P", "2b", 0, 0.1954, 0.5]], "relaxed_in": "r²SCAN", "starting_structure": "a calculated one from the Open Quantum Materials Database"}, "ground_state": {"method": "r²SCAN", "program": "our DFT code", "energy_above_hull_meV_per_atom": 3, "magnetic_order": "none"}, "notes_on_the_results": {"notes": ["The supercell has 48 atoms, and its images lie 10.4 Å apart. In that cell, at one mean-value k-point, away from Γ, VASP relaxed four starting distortions with PBEsol, in which none bound the hole, and then the likeliest of them with r²SCAN. In r²SCAN, at that k-point, the undistorted cell's highest filled orbital is 48% on As, 24% on P, 16% on Sn and 12% on Be, counting only what lies within spheres about the atoms.", "No self-trapped hole was found. From the likeliest starting structure it spread too far to count as localised in both functionals, even when the forces that it exerts on the atoms were artificially increased. So the trapping energy is given as 0. A large polaron, wider than the cell, isn't ruled out.", "The remaining notes are on the crystal's structure and ground state.", "At its size, the gap in r²SCAN is typically 20 to 40% too narrow, by our tests, and can be under half the real one."]}, "run_times": {"this_property": ["Our DFT code, r²SCAN single point (8 atoms, 48 k-points): 5 s on 4 vCPUs (AMD EPYC 9R45).", "Our DFT code, r²SCAN DFPT Γ-point phonons, permittivity and Born charges with their ground state (8 atoms, 128 k-points, 432-point k-mesh for the density and further k-points of its own for the field's response): 55 s on 16 vCPUs (AMD EPYC)."]}}